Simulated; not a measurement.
{"formula": "Sc2TeS2", "space_group": "Immm", "property": "point defect", "of": {"defect": "interstitial H"}, "method": {"name": "r²SCAN+rVV10 supercell at one k-point, searched from several starting structures in PBEsol, corrected for its size, and set against HSE06's band edges", "program": "VASP 6.6.1, with our DFT code for the band edges and the permittivity, and pydefect 0.10.1 for the correction", "known_error": "Hydrogen's levels were 0.07 eV from measured ones on average in eight semiconductors; formation energies were 0.5 eV off for Schottky and Frenkel pairs, nearly all in halides, and a like calculation of neutral oxygen vacancies was 0.8 eV off."}, "notes": ["Charges from +1 to −1 were calculated, in a supercell of 50 atoms whose images lie 10.9 Å apart. There, at one mean-value k-point, away from Γ, VASP relaxed ten defect structures with PBEsol, and then, with r²SCAN+rVV10, the best at each charge that the defect held. A relaxation stops, often at its first step in the second functional, once it is predicted to gain under 4 meV more in the first or 8 meV in the second, and that gain is counted. One that runs out of steps may have up to 50 meV left. The size correction (after Kumagai and Oba) uses a static permittivity of 17 to 24 by axis.", "H₂ is taken as no richer than at 1000 K and 1 bar, and all else is at 0 K. Steam and hydrogen's other gaseous compounds are counted only as solids at 0 K, so in a crystal that hydrogen reduces easily the true formation energy is higher.", "Only its likeliest places were calculated, so a lower one may have been missed. Only the nearest neighbours are listed, so longer bonds may be left out.", "The remaining notes are on the crystal's structure and ground state.", "Without spin–orbit coupling, a narrow gap in r²SCAN+rVV10 of a compound of Sb, Te, Hg or Tl can be too wide as well as too narrow."], "structure": {"cell": {"a": 3.9, "b": 5.079, "c": 12.531}, "sites": [["Sc", "4i", 0, 0, 0.1707], ["Te", "2b", 0, 0.5, 0.5], ["S", "4j", 0.5, 0, 0.3044]], "relaxed_in": "r²SCAN+rVV10", "starting_structure": "a calculated one, made by putting other elements into a structure from the Materials Project or the Crystallography Open Database and relaxing it with the learned potential PET-OMat"}, "values": {"host_band_gap_eV": 1.53, "stable_charges": [1, -1], "transition_levels": [{"charges": "+1/-1", "above_valence_band_eV": 1.22, "below_conduction_band_eV": 0.3}], "formation_energy_with_fermi_level_at_valence_band_top_eV": {"+1": 0.45, "-1": 2.89}, "formation_energy_with_fermi_level_in_mid_gap_eV": 1.21, "growth_for_these_energies": {"favours_the_defect": "most", "chemical_potentials_from_elements_at_0_K_eV": {"H": -0.71}, "in_equilibrium_with": ["H₂ gas at 1000 K and 1 bar"]}}, "ground_state": {"method": "r²SCAN+rVV10", "program": "our DFT code", "energy_above_hull_meV_per_atom": 25, "magnetic_order": "none"}, "notes_on_the_results": {"notes": ["Aligned by the mean electrostatic potential, HSE06's valence-band top lies 0.19 eV below r²SCAN+rVV10's, and its conduction-band bottom 0.28 eV above r²SCAN+rVV10's, whose gap is 1.05 eV with the supercell's settings. These values leave out spin–orbit coupling, which narrows the ground state's gap by 0.08 eV. Unless it is said below, a deep level stays put while those edges move, so its depth changes by that edge's shift.", "The level (+1/−1) takes more than one electron at once (negative U), and there the charge 0 lies 0.28 eV higher by a hydrogen-like estimate.", "At a charge of +1, it has 1 Te at 1.81 Å. At a charge of −1, it has 3 Sc at 2.03 to 2.16 Å and 1 S at 2.44 Å."]}, "run_times": {"this_property": ["Our DFT code, r²SCAN single point, 2 runs (5 atoms): 5 s (72 k-points) and 12 s (320 k-points) on 4 vCPUs (AMD EPYC).", "Our DFT code, r²SCAN single point with band energies, 3 runs (5 atoms, 72 k-points): from 7 s (bands at 12 k-points) to 46 s (bands at 109 k-points) on 4 vCPUs, summing to 61 s.", "Our DFT code, HSE06 single point with band energies (5 atoms, 144 k-points, bands at 6 k-points): 1.8 min on 16 vCPUs (Intel Xeon).", "Our DFT code, r²SCAN single point with band energies (5 atoms, 243 k-points, bands at 4 k-points): 4 s on 4 vCPUs (AMD EPYC 9R45).", "Our DFT code, r²SCAN DFPT Γ-point phonons, permittivity and Born charges with their ground state (5 atoms, 144 k-points, 576-point k-mesh for the density and further k-points of its own for the field's response): 1.9 min on 4 vCPUs (Intel Xeon Platinum 8375C).", "pydefect, finite-size charge corrections, 10 runs: 2 to 3 s each on 4 vCPUs (AMD EPYC), summing to 24 s.", "Its runs, timed or not, include those on the perfect crystal, and any on an element, but not those behind its hull of competing phases."]}}